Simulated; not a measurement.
{"formula": "Li3AlF6", "space_group": "Pna2_1", "property": "point defect", "of": {"defect": "Be on Al's site"}, "method": {"name": "r²SCAN supercell at one k-point, searched from several starting structures in PBEsol, relaxed in VASP, given its energies by single points in our DFT code, corrected for its size, and set against HSE06's band edges", "program": "VASP 6.6.1 for the supercells' structures, with our DFT code for their energies, our DFT code for the band edges and the permittivity, and pydefect 0.10.1 for the correction", "known_error": "Twenty-four acceptors' levels were 0.26 eV from measured ones on average, and mostly too deep, and localised holes were up to 0.8 eV too deep; formation energies were 0.5 eV off for Schottky and Frenkel pairs, nearly all in halides, and a like calculation of neutral oxygen vacancies was 0.8 eV off. All those tests but the oxygen vacancies' had VASP's energies for the supercells, and not our DFT code's. The cells weren't relaxed again in our DFT code, which would usually change the energies only slightly. A capture's relaxation and emission peak are more sensitive to that."}, "notes": ["Charges from +1 to −1 were calculated, in a supercell of 80 atoms whose images lie 9.5 Å apart. There, at one mean-value k-point, away from Γ, VASP relaxed ten defect structures with PBEsol, and then, with r²SCAN, the best at each charge that the defect held. A relaxation stops, often at its first step in the second functional, once it is predicted to gain under 4 meV more in the first or 8 meV in the second, and that gain is counted. One that runs out of steps may have up to 50 meV left. The size correction (after Kumagai and Oba) uses a static permittivity of 6.8 to 7.7 by axis.", "The remaining notes are on the crystal's structure and ground state.", "The gap of a halide in r²SCAN is typically 25 to 35% too narrow, by our tests."], "caution": "Some of these results are doubtful; see the notes after them.", "structure": {"cell": {"a": 9.433, "b": 8.188, "c": 4.853}, "sites": [["Li", "4a", 0.1041, 0.0474, 0], ["Li", "4a", 0.1253, 0.6452, 0.4892], ["Li", "4a", 0.1464, 0.4517, 0.994], ["Al", "4a", 0.1285, 0.2597, 0.496], ["F", "4a", 0.0127, 0.4101, 0.6645], ["F", "4a", 0.0241, 0.257, 0.1847], ["F", "4a", 0.0279, 0.0971, 0.6445], ["F", "4a", 0.2255, 0.4334, 0.356], ["F", "4a", 0.237, 0.2659, 0.8009], ["F", "4a", 0.2458, 0.1173, 0.3221]], "relaxed_in": "r²SCAN", "starting_structure": "a calculated one from the Materials Project"}, "values": {"host_band_gap_eV": 10.7, "stable_charges": [0, -1], "further_charges_may_be_stable": true, "transition_levels": [{"charges": "0/-1", "above_valence_band_eV": 3.96, "below_conduction_band_eV": 6.74, "kind": "hole localised at the defect"}], "formation_energy_with_fermi_level_at_valence_band_top_eV": {"0": 0.8, "-1": 4.76}, "formation_energy_with_fermi_level_in_mid_gap_eV": -0.58, "growth_for_these_energies": {"favours_the_defect": "most", "chemical_potentials_from_elements_at_0_K_eV": {"Be": -8.45, "Al": -12.44}, "in_equilibrium_with": ["F₂ gas at 1000 K and 1 bar", "solid LiF from the Materials Project", "solid Li₂BeF₄ from the Materials Project"]}, "unpaired_electrons": {"0": 1, "-1": 0}, "capture_of_a_carrier": {"charge_before": 0, "captures": "electron", "zero_phonon_line_eV": 6.74, "relaxation_energy_eV": 2.26, "mean_phonon_energy_meV": 55, "huang_rhys_factor": 40.7, "classical_barrier_to_nonradiative_capture_eV": 2.22, "emission_peak_if_radiative_eV": 4.48, "emission_width_at_300_K_eV": 0.94}}, "ground_state": {"method": "r²SCAN", "program": "our DFT code", "energy_above_hull_meV_per_atom": 0, "magnetic_order": "none"}, "notes_on_the_results": {"notes": ["Aligned by the mean electrostatic potential, HSE06's valence-band top lies 1.13 eV below r²SCAN's, and its conduction-band bottom 0.28 eV above r²SCAN's, whose gap is 9.29 eV with the supercell's settings. Unless it is said below, a deep level stays put while those edges move, so its depth changes by that edge's shift.", "The formation energies and levels are from single points in our DFT code with r²SCAN, at the same k-point, on the structures that VASP relaxed: the perfect cell's and the defect's at charges of +1, 0 and −1, and also as the trapped hole distorts it. The elements' energies are our DFT code's too, as the chemical potentials are. The structures, the spins, the orbitals that decide which states count and the relaxation that follows a capture are VASP's. So are r²SCAN's own gap and band edges above, and the energy by which the perfect crystal traps a carrier, which therefore compares only roughly with the energies here.", "At the level (0/−1) the hole is localised on a single F (one with 1 Be and 2 Li neighbours). Its energy is taken from the orbital that it empties, in the distorted cell with that orbital filled, since r²SCAN would spread it out, and moves with the valence-band top from r²SCAN to HSE06. It isn't known whether the defect can turn positive, since no starting structure put a second hole into the first one's distortion.", "At a charge of −1, it has 6 F at 1.68 to 1.92 Å, where Al had 6 F at 1.79 to 1.84 Å. At a charge of 0 the defect has the localised hole. 92% of its orbital is on one F. The F's bond to Be, of 1.68 Å, lengthens by 1.05 Å, and its 2 bonds to Li, of 1.81 to 1.86 Å, lengthen by 0.11 Å. The F moves 0.64 Å relative to those neighbours.", "At a charge of 0 the defect can capture an electron from the conduction-band bottom, which frees 6.74 eV. The atoms then move, by 4.5 amu^½ Å in mass-weighted distance, and give 2.26 eV to phonons, so the emission peaks at 4.48 eV. Of that relaxation, 0.78 eV is the correction for the cell's size, mostly for the ions' polarisation beyond it. The motion and its forces are only those within the cell. By the forces that set off that motion, the phonons' mean energy is 55 meV, and so the Huang–Rhys factor is 41. That makes the band 0.83 eV wide at half its height in the cold, and 0.94 eV at 300 K. The two states' parabolas cross 2.2 eV up, which is the classical barrier to capture without light. Any error in HSE06's gap passes into these energies. Stiff modes rule the phonons' mean energy, so the Huang–Rhys factor is a lower bound. The electron is taken from its band's edge, though by this method it first traps itself in this crystal, by 0.70 eV, which would lower the zero-phonon line by as much. In our tests in GaN, this method's emission peaks were 0.15 to 0.9 eV too low.", "These further numbers aren't settled. A state at a charge of +1 isn't counted, since this method can't put a further, loosely held hole on the same footing as the trapped first one. If it is counted, then by r²SCAN's own states, at +1, 0 and −1, without the trapped one, (+1/0) lies 0.98 eV above the valence-band top.", "By this method a hole also traps itself in the perfect crystal, by 2.03 eV, so no more than the rest of its depth binds it to the defect.", "F₂ is taken as no richer than at 1000 K and 1 bar, and all else is at 0 K. With the Fermi level less than 5.93 eV below the conduction-band bottom its energy is below zero, so it would form until it had pushed the Fermi level back.", "Only the nearest neighbours are listed, so longer bonds may be left out. HSE06 often makes so wide a gap too narrow, by a few tenths of an eV or, in the widest, by over 2 eV, so levels may lie further from one edge or both than is given, and one just inside the true gap may be missed. The edges' error also passes into the formation energies of charged states, and of those with a shallow or localised carrier.", "Another form of this crystal is 2 meV per atom lower, so this one may be unstable to a distortion that this supercell can't hold."]}, "run_times": {"this_property": ["Our DFT code, r²SCAN single point (40 atoms, 45 k-points): 24 s on 4 vCPUs (Intel Xeon).", "Our DFT code, HSE06 single point (40 atoms, 16 k-points): 1.8 min on 16 vCPUs (AMD EPYC).", "Our DFT code, r²SCAN single point with band energies (40 atoms, 54 k-points, bands at 4 k-points): 10 s on 16 vCPUs (AMD EPYC).", "Our DFT code, r²SCAN DFPT Γ-point phonons, permittivity and Born charges with their ground state (40 atoms, 45 k-points, further k-points of its own for the field's response): 2.6 min on 16 vCPUs (AMD EPYC).", "pydefect, finite-size charge corrections, 20 runs: 2 to 4 s each on 4 vCPUs, summing to 48 s.", "Our DFT code, r²SCAN single point, 5 runs (80 atoms, 1 k-point): from 13 s (charged cell) to 37 s (spin-polarised, charged cell) on 4 vCPUs (Intel Xeon), summing to 1.9 min.", "Our DFT code, r²SCAN single point with band energies (40 atoms, 54 k-points, bands at 12 k-points): 34 s on 4 vCPUs (Intel Xeon).", "Its runs, timed or not, include those on the perfect crystal, and any on an element, but not those behind its hull of competing phases."]}}